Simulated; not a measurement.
{"formula": "KPuBr5", "space_group": "C2/c", "property": "band gap", "method": {"name": "HSE06, without phonons or spin–orbit coupling", "program": "dft", "known_error": "We have no test on such magnets, and in our tests on four magnetic dioxides of actinides HSE06 missed the measured gap by 0.3 eV on average."}, "notes": ["Whether the gap is direct is judged in the zone of the magnetic cell, which is twice as large as the crystal's primitive cell and folds its bands.", "Spin–orbit coupling, which is left out, splits a partly filled f shell, and may change this gap markedly.", "The remaining notes are on the crystal's structure and ground state.", "A partly filled 5f shell has several states in r²SCAN, and a calculation can end in one that is up to 0.1 eV per atom above the lowest, with another gap and another ranking of the magnetic orders.", "r²SCAN puts the filled 5f levels of plutonium too high and the empty ones too low, so the real gap may be much wider than r²SCAN's, as it was by 1.5 to 2 eV in our tests of three dioxides.", "r²SCAN+rVV10 can choose the wrong magnetic order, or give one to a crystal that really has none."], "caution": "The crystal's structure or ground state is in some doubt; see the notes after the results.", "values": {"band_gap_eV": 1.96, "gap_type": "indirect", "least_direct_gap_eV": 2.0, "band_gap_with_spin_orbit_eV": null}, "structure": {"cell": {"a": 12.216, "b": 7.558, "c": 11.411, "beta": 113.04}, "sites": [["K", "4e", 0, 0.5035, 0.25], ["Pu", "4a", 0, 0, 0], ["Br", "4e", 0, 0.0546, 0.25], ["Br", "8f", 0.1151, 0.3163, 0.0341], ["Br", "8f", 0.2078, 0.1675, 0.6243]], "relaxed_in": "r²SCAN+rVV10", "starting_structure": "a calculated one from the Alexandria database"}, "ground_state": {"method": "r²SCAN+rVV10", "program": "dft", "energy_above_hull_meV_per_atom": 63, "band_gap_eV": 0.87, "band_gap_with_spin_orbit_eV": 0.78, "magnetic_order": "antiferromagnetic"}, "notes_on_the_results": {"notes": ["HSE06 with spin–orbit coupling isn't set up here for magnets. The change that the coupling makes in r²SCAN+rVV10 would leave a gap of 1.88 eV, but what it does to this partly filled shell there needn't hold in HSE06.", "The remaining notes are on the crystal's structure and ground state.", "The crystal's relaxation moved far from the starting structure.", "The ground state's moments on plutonium are the spins alone, without the orbital moments that spin–orbit coupling brings. The real moments on plutonium, and their order, may be quite different, or they may vanish."]}, "run_times": {"this_property": ["HSE06 single point with band energies, 2 runs (28 atoms, 9 k-points, bands at 7 k-points, spin-polarised): 25 min each on 32 vCPUs (Intel Xeon).", "PBEsol+U single point, 2 runs (28 atoms, 4 k-points, spin-polarised): 51 s to 3.5 min each on 4 vCPUs (Intel Xeon).", "PBEsol+U search for the lowest filling of the orbitals (28 atoms, 4 k-points, spin-polarised, light settings): 3.5 min on 4 vCPUs (Intel Xeon).", "Together these used 27 vCPU-hours."]}}